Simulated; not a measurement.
{"formula": "Pr5Co19B6", "space_group": "P6/mmm", "property": "electric field gradients and quadrupole couplings", "method": {"name": "r²SCAN", "program": "our DFT code", "known_error": "In our tests on 74 crystals, none a known magnet or with a U, 83 quadrupole couplings lay typically 10% from the measured ones, but small ones can be far off, and in four salts with nearly degenerate d orbitals Fe's Mössbauer splittings were mostly 1.6 to 3 times too large."}, "notes": ["The gradients are for atoms at rest. Vzz is the tensor's principal value of largest size. A coupling is the size of eQVzz/h, for the isotope's tabulated quadrupole moment Q (Stone, IAEA, INDC(NDS)-0833, 2021). A site's number counts its element's sites in the structure's order.", "In our tests on five metals of lanthanides with 4f in the core, each relaxed in both codes, our DFT code's and VASP's gradients at atoms other than the lanthanide and Pt differed by up to a quarter, and small ones and their asymmetries by more.", "Any hyperfine field from the 4f moments of Pr is left out.", "The remaining notes are on the crystal's structure and ground state.", "Pr is calculated as trivalent, with its 4f electrons held in the core, so their moment and levels are left out. Its PAW file is pslibrary's, regenerated with an added f projector that was set by agreement with VASP.", "r²SCAN puts the magnetic metals Cr, Fe and Co too low in energy beside many of their compounds, so one that has been made can seem unstable, most of all where that element is among its competing phases.", "r²SCAN can give a metal moments that are too large, or that the real one lacks, and can choose the wrong order."], "caution": "Some of these results are doubtful; see the notes after them.", "values": {"sites": {"Pr1": {"Vzz_1e21_V_per_m2": null}, "Pr2": {"Vzz_1e21_V_per_m2": null}, "Pr3": {"Vzz_1e21_V_per_m2": null}, "Co1": {"Vzz_1e21_V_per_m2": -1.44, "asymmetry": 0.58, "isotope": "59Co", "quadrupole_coupling_size_MHz": 14.6, "highest_NQR_line_MHz": 3.03}, "Co2": {"Vzz_1e21_V_per_m2": -2.99, "asymmetry": 0.42, "isotope": "59Co", "quadrupole_coupling_size_MHz": 30.4, "highest_NQR_line_MHz": 6.39}, "Co3": {"Vzz_1e21_V_per_m2": -1.92, "asymmetry": 0.58, "isotope": "59Co", "quadrupole_coupling_size_MHz": 19.5, "highest_NQR_line_MHz": 4.04}, "Co4": {"Vzz_1e21_V_per_m2": -2.17, "asymmetry": 0.19, "isotope": "59Co", "quadrupole_coupling_size_MHz": 22.1, "highest_NQR_line_MHz": 4.71}, "B1": {"Vzz_1e21_V_per_m2": -0.38, "asymmetry": 0.31, "Vzz_axis": "at 38° to its shortest bond (to Co)", "isotope": "11B", "quadrupole_coupling_size_MHz": 0.37, "highest_NQR_line_MHz": 0.188}, "B2": {"Vzz_1e21_V_per_m2": -0.13, "asymmetry": 0.2, "Vzz_axis": "at 39° to its shortest bond (to Co)", "isotope": "11B", "quadrupole_coupling_size_MHz": 0.127, "highest_NQR_line_MHz": 0.064}}}, "structure": {"cell": {"a": 5.147, "c": 16.466}, "sites": [["Pr", "1a", 0, 0, 0], ["Pr", "2e", 0, 0, 0.2042], ["Pr", "2e", 0, 0, 0.4084], ["Co", "3g", 0.5, 0, 0.5], ["Co", "4h", "1/3", "2/3", 0.2054], ["Co", "6i", 0.5, 0, 0.0871], ["Co", "6i", 0.5, 0, 0.3241], ["B", "2c", "1/3", "2/3", 0], ["B", "4h", "1/3", "2/3", 0.4127]], "relaxed_in": "r²SCAN", "starting_structure": "a calculated one from the Materials Project"}, "ground_state": {"method": "r²SCAN", "program": "our DFT code", "energy_above_hull_meV_per_atom": 90, "magnetic_order_without_4f_moments": "ferromagnetic", "kind_of_order_is_decided_in_this_method": false}, "notes_on_the_results": {"notes": ["In 10²¹ V/m², Vzz comes out as +24.0 (asymmetry 0.01) at Pr1, +13.2 (asymmetry 0.19) at Pr2 and +31.5 (asymmetry 0.01) at Pr3. That isn't given as a value, since the 4f electrons are frozen as a round shell, which leaves out their own gradient.", "By Löwdin's projections, B1's p orbital along the axis of Vzz holds 1.01 electrons, and the two across it 0.90 each on average; B2's p orbital along the axis of Vzz holds 0.95 electrons, and the two across it 0.92 each on average. These counts move charge from anions to cations, so they compare only between sites with like neighbours, and to about 0.03 electron. In our tests an imbalance of under 0.2 electron followed the gradient poorly.", "At Co1, Co2, Co3 and Co4, a coarser mesh of k-points may change the gradient by up to a quarter, or by 0.04 × 10²¹ V/m² where it is small.", "The gradients are those of the magnetic state, whose order, uneven filling of the orbitals or slight distortion can give a site a gradient or an asymmetry that the structure's symmetry forbids. Where it makes a site's atoms differ, the largest is given. Vzz runs from −1.44 to −1.31 at Co1, from −1.92 to +0.50 at Co3 and from −2.17 to −1.51 at Co4. An NQR line leaves out the hyperfine field of that order, which would split it.", "The remaining notes are on the crystal's structure and ground state.", "The magnetic order is undecided, since no other order was obtained on this structure.", "A distortion to a lower symmetry strains the crystal by up to 0.3% and shifts atoms by up to 0.02 Å, which is averaged out in the structure that is given."]}, "run_times": {"this_property": ["Our DFT code, r²SCAN single point with electric field gradients, with its SCF unconverged, 2 runs (30 atoms, spin-polarised): 7.6 min (192 k-points) and 17 min (300 k-points) on 16 vCPUs (AMD EPYC).", "Our DFT code, r²SCAN single point with electric field gradients, 2 runs (30 atoms, spin-polarised): 21 min (192 k-points) and 23 min (300 k-points) on 32 vCPUs (Intel Xeon).", "Our DFT code, r²SCAN single point, with its SCF unconverged (30 atoms, 240 k-points, spin-polarised): 9.6 min on 16 vCPUs (AMD EPYC).", "Our DFT code, r²SCAN single point (30 atoms, 240 k-points, spin-polarised): 26 min on 32 vCPUs (Intel Xeon).", "Together these used 47 vCPU-hours."]}}